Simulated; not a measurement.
{"formula": "RuSbTe", "space_group": "P2_1/c", "property": "vacancy", "of": {"defect": "Ru vacancy", "charge": 0}, "method": {"name": "r²SCAN supercell, relaxed in a fixed cell", "program": "dft", "known_error": "In 25 pure metals the vacancy's energy was 0.3 eV from the measured one on average and up to 1.1 eV off, and five vacancies other than O's in compounds with a gap were 0.2 to 1.1 eV too low; no alloy or metallic compound was checked, and of magnetic compounds only two oxides, whose O vacancies were 0.3 and 0.9 eV too high."}, "notes": ["It is in a supercell of 72 atoms that repeats every 12.3 Å.", "In the compound the chemical potential of Ru is at most its element's, and wherever it is lower, the vacancy costs less by as much.", "Only the neutral defect was calculated, though in a crystal with a gap a charged one may cost less.", "The values leave out spin–orbit coupling."], "caution": "The crystal's structure or ground state is in some doubt; see the notes after the results.", "values": {"formation_energy_with_its_atom_put_in_its_element_eV": 2.75, "the_same_with_no_atom_moved_eV": 2.99, "element_as": "hcp Ru (space group P6_3/mmc)", "change_of_net_moment_muB": 0.0}, "structure": {"cell": {"a": 6.648, "b": 6.565, "c": 6.712, "beta": 113.97}, "sites": [["Ru", "4e", 0.2233, 0.0003, 0.2062], ["Sb", "4e", 0.3591, 0.1396, 0.618], ["Te", "4e", 0.1538, 0.635, 0.3201]], "relaxed_in": "r²SCAN", "starting_structure": "a calculated one from the Materials Project"}, "ground_state": {"method": "r²SCAN", "program": "dft", "energy_above_hull_meV_per_atom": 18, "magnetic_order": "none"}, "notes_on_the_results": {"notes": ["Relaxing moves the nearest atoms: 3 Te by 0.06 Å inwards on average; 3 Sb by 0.09 Å outwards on average.", "The crystal's gap in r²SCAN is 0.69 eV, and the vacancy leaves 2.0 electrons in it, about 0.2 eV above the valence band, and 2.0 empty states in it, about 0.4 eV above the valence band.", "A learned potential (PET-OMat) gave DFT its first guess, and found no other low minimum by pushing the atoms around this vacancy. Ten further starting structures for DFT had a new bond or two between the vacancy's anions, or one anion moved into the empty site. Those gave no clearly lower form.", "The remaining notes are on the crystal's structure and ground state.", "The crystal lies 18 meV per atom above another structure of this formula, one from our own calculations in space group P2_1/c too but with its atoms arranged differently.", "Without spin–orbit coupling, a narrow gap in r²SCAN of a compound of Sb, Te, Hg or Tl can be too wide as well as too narrow."]}, "run_times": {"this_property": ["The learned potential PET-OMat, relaxations of a supercell with a vacancy (71 atoms, 1 defect position): 37 s on 16 vCPUs (AMD EPYC).", "r²SCAN relaxation in a fixed cell, 23 runs (6 k-points): from 55 s (72 atoms, 5 steps) to 2.7 min (71 atoms, 20 steps) on 16 vCPUs (AMD EPYC), summing to 46 min.", "r²SCAN single point, 24 runs (71 atoms, spin-polarised): from 74 s (6 k-points) to 3.0 min (3×3×3 k-mesh) on 16 vCPUs (AMD EPYC), summing to 44 min.", "r²SCAN single point, 2 runs (12 atoms): 9 s (36 k-points) and 19 s (162 k-points) on 4 vCPUs (AMD EPYC).", "Together these used 24 vCPU-hours.", "Its runs, timed or not, include those on the perfect crystal, but not any shared ones behind its element's energy."]}}